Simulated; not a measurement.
{"fragment": "Al(CH3)3", "formula": "AlC3H9", "covered_by": "Me-amd*, 5 in the cell, or 2.5 a nm²", "abbreviations": {"Me-amd": "N,N'-dimethylacetamidinate, C4H9N2"}, "face": "Al₃Sc(111)", "about": "Part of a network of reactions for the thermal atomic layer deposition of Al3Sc on itself. The slab was cut from the crystal at rev-vdW-DF2's lattice (a = 4.094 Å), and is 7.3 Å thick, with its lowest 50% of atoms held and Al and Sc outermost. In rev-vdW-DF2 it had the lowest surface energy of 9 endings of 5 low-index faces that aren't polar, each in its smallest cell, at chemical potentials midway between those of the film's equilibria with its two neighbouring solids. In rev-vdW-DF2's tests of this slab with Cl, CO and an adatom, a finer k-mesh than the energies' moved an energy of adsorption by up to 0.03 eV (2.3%), a wider cell (where the site was the same) by 0.04 eV (2.8%), and more held layers by 0.11 eV (7.6%), where the percentages are of those energies' mean size.", "method": "Plane-wave PAW DFT in our DFT code. rev-vdW-DF2 made the structures and vibrations, from starts that learned potentials proposed, and r²SCAN+rVV10, optB88-vdW and RPBE are single points on those structures. optB88-vdW is close kin to rev-vdW-DF2, so their agreement shows little. RPBE has no dispersion, so it binds large fragments too weakly, to the slab and to each other. A star marks what is adsorbed. Energies are electronic, with no zero-point energy unless they say so. PET-MAD ran with D3 dispersion. The slab is Al84Sc28, with its lowest 56 atoms held, in a cell of 2.03 nm² by 27.5 Å, with a dipole correction. Its k-mesh is 2×2 shifted for structures and 2×2 shifted for energies, which are extrapolated from a Gaussian smearing of 0.2 eV. Each energy had a search for lower electronic states. rev-vdW-DF2's also tested for a magnet, and the other methods have spin only where it found one. In a bond or a structure the slab's atoms are marked (s) and the layer's (l), and z is from the slab's highest atom under the layer alone. Atoms count as bonded within 1.22 times the sum of their covalent radii plus 0.1 Å, and hollows of different stacking aren't told apart. Wavenumbers are with the slab held still, so by the reduced mass the stretch of a bond to one of its atoms is too low, by up to about half where that atom is much the lighter. The layer is held still too, so the stretch of a heavy atom's bond to one of its light atoms can be several times too low. The layer's copies are spectators, and whatever the equation names is added to them. Every structure has that same count, which stay whole on the slab but are arranged anew, and its energy is taken against the layer alone, as its own search arranged it, which needn't be the lowest way. What is added can squeeze the spectators into the rest of a small cell, which can cost more than on a wide face at this coverage. Only a metal atom that is added, bare or in a complex, may bond to spectators, and not if one of its ligands is their like. Any other bond to one counts as another species, and so as another step. Whether such a layer would form, or last at a process's temperature, isn't tested here.", "the_layer_alone_in_rev-vdW-DF2": {"copies_by_their_bonds": {"N to 1 Al; N to 1 Sc": 2, "C to 1 Al and 1 Sc; N to 1 Al and 1 Sc (×2)": 2, "C to 1 Sc; N to 1 Al and 1 Sc (×2)": 1}}, "known_errors": ["Against 9 binding energies of H, O and small molecules on Ru, Rh and Ir, derived from measurements, the mean absolute error was 0.33 eV (29% of the mean size) in rev-vdW-DF2, 0.49 (43%) in r²SCAN+rVV10, 0.33 (29%) in optB88-vdW and 0.29 (25%) in RPBE. In rev-vdW-DF2, all of them were too strong. RPBE's error is mostly that of NH₃ and two alkanes, which it binds too weakly or not at all. In rev-vdW-DF2, 7 differences between them of over 0.2 eV (0.61 on average) were 25% off, and 100% had the right sign. So rev-vdW-DF2 missed our pass mark (0.2 eV and 25%, with differences under 50% off and 85% right in sign). Trends between faces are barely tested. No measured case had a halogen, a precursor or a large ligand, or was on Mo or a compound.", "In all 26 whole reactions that were checked against tabulated enthalpies (of metal halides, carbonyls and RuO₄), all four methods put the way from the gaseous precursor to the film too far uphill, by a mean 1.6 to 1.9 eV a molecule (47% to 57% of the mean size). Their spread doesn't show this error, and how it's shared among the steps is unknown.", "That check is of clean faces. Among spectators only two values were checked, water's binding among O on Ru and CO's barrier to burning among O on Rh (with 0.44 of a layer, against the measured 0.5), and the mean absolute error was 0.18 eV (20% of the mean size) in rev-vdW-DF2, 0.33 (37%) in r²SCAN+rVV10, 0.18 (21%) in optB88-vdW and 0.27 (30%) in RPBE. These are too few for a pass.", "A lower arrangement may exist. A fragment that is no step's reactant has seldom had such a start.", "Of 161 random states and tops on covered faces, a search twice as long from another seed found one lower by over 0.1 eV for 29 (18%), by 1.12 eV at most, and only a higher one for 25. It found one for 1 of the 2 that had none.", "In 14 random cases with no spin in the narrower cells, VASP's r²SCAN+rVV10 gave the saddles' heights over their two ends within 0.008 eV of this program's on average (1.0% of their mean size), and 0.04 eV at worst."], "search": "The learned potential PET-MAD relaxed 56 starts, and then 32 changes to the lowest. The starts brought the free molecule down onto the layer or into a hole in it, or took its poses from the clean face, so a lower form may lie behind a barrier. Another learned potential relaxed the lowest again. DFT relaxed 5 of the proposed structures.", "reaction": "Al(CH3)3(g) → Al(CH3)3*", "its_energy_eV": {"covered": {"rev-vdW-DF2": -1.02, "r²SCAN+rVV10": -1.08, "optB88-vdW": -1.22, "RPBE": 0.4, "range": "1.62 eV, 174% of their mean size (0.20 eV without RPBE)", "signs": "differ, but only by RPBE's"}, "clean": {"rev-vdW-DF2": -1.07, "r²SCAN+rVV10": -1.15, "optB88-vdW": -1.11, "RPBE": -0.2}}, "rise_from_the_clean_face_eV": {"rev-vdW-DF2": 0.05, "r²SCAN+rVV10": 0.07, "optB88-vdW": -0.11, "RPBE": 0.6, "range": "0.71 eV, 342% of their mean size (0.18 eV without RPBE)", "signs": "differ"}, "entrance": "PET-MAD pressed the molecule through the layer onto the slab and lifted it off in several ways, and DFT relaxed only the highest point of the lowest one or two, with the height of its centre held and springs that keep its bonds from stretching far, which can raise it. A point whose layer then moved by over 0.8 Å is passed over, so the easiest way in may be lower. It lay 6.0 Å from the slab, and at -0.20 eV against the free molecule in rev-vdW-DF2. So no clear barrier over the gas was seen, but the potential may hide one further in. The layer moved by up to 0.5 Å in that relaxation, so a point further in may lie higher.", "in_rev-vdW-DF2": {"bonded": "Al to 1 Al and 1 Sc; C to 1 Sc", "bonded_on_the_clean_face": "Al to 2 Al and 1 Sc; C to 1 Sc; H to 1 Sc", "bonds_to_the_slab_Å": {"Al1–Al(s)": [2.81], "Al1–Sc(s)": [3.02], "C6–Sc(s)": [2.63]}, "own_bonds_Å": {"Al1–C2": 2.01, "Al1–C6": 2.04, "Al1–C10": 2.01}, "bader_charge_e": -0.3, "bader_charges_e": {"Al1": 2.04, "C2": -0.66, "C6": -0.75, "C10": -0.67}, "work_function_eV": {"the_layer_alone": 2.73, "with_it": 3.06}, "wavenumbers_cm-1": "54 84 94 113 127 135 138 157 183 203 221 256 494 526 557 576 593 625 663 684 694 1145 1152 1186 1353 1389 1392 1397 1400 1405 2793 2885 2901 2906 2959 2969 2976 2991 2992", "to_the_nearest_spectators_Å": ["H13–H(l) 2.16", "H4–H(l) 2.54", "H7–H(l) 2.72"], "structure_Å": "Al1 0.00 0.00 2.28; C2 -1.76 -0.47 3.12; H3 -2.53 0.31 2.94; H4 -2.18 -1.41 2.73; H5 -1.64 -0.58 4.21; C6 0.27 2.02 2.34; H7 -0.05 2.84 1.65; H8 1.30 2.26 2.66; H9 -0.40 2.18 3.21; C10 1.59 -0.78 3.23; H11 2.26 0.05 3.52; H12 1.29 -1.31 4.15; H13 2.18 -1.47 2.62; Sc(s) 0.33 1.61 -0.26; Al(s) -0.21 -1.17 -0.27; H(l) 3.67 -2.91 3.23; H(l) -3.14 -3.75 2.96; H(l) -1.43 5.08 2.32"}, "notes": ["Some of the clean face's values are from a cell of another width."], "run_times": ["a search for a fragment's layers with the learned potential PET-MAD (247 atoms): 7,625 s on 16 vCPUs (AMD EPYC).", "anneals by molecular dynamics, and relaxations with a learned potential, and not DFT (187 atoms): 129 s on one shared H100.", "relaxations with a learned potential, and not DFT, 2 runs (187 to 200 atoms): 2 to 3 s each on one shared H100.", "rev-vdW-DF2 relaxation of a slab in our DFT code, 10 runs (187 to 200 atoms): 265 to 1,567 s each on 16 vCPUs (AMD EPYC, Intel Xeon).", "rev-vdW-DF2 single point on a slab in our DFT code, with a search for lower electronic states, 6 runs (187 to 200 atoms): 88 to 471 s each on 16 vCPUs (AMD EPYC, Intel Xeon).", "a search for a fragment's poses with the learned potential PET-MAD (125 atoms): 1,780 s on 16 vCPUs (AMD EPYC).", "a search for a fragment's poses among spectators with the learned potential PET-MAD (200 atoms): 2,837 s on 16 vCPUs (Intel Xeon).", "r²SCAN+rVV10 single point on a slab in our DFT code, with a search for lower electronic states, 4 runs (187 to 200 atoms): 195 to 421 s each on 16 vCPUs (AMD EPYC, Intel Xeon).", "optB88-vdW single point on a slab in our DFT code, with a search for lower electronic states, 4 runs (187 to 200 atoms): 54 to 83 s each on 16 vCPUs (AMD EPYC).", "RPBE single point on a slab in our DFT code, with a search for lower electronic states, 4 runs (187 to 200 atoms): 51 to 106 s each on 16 vCPUs (AMD EPYC, Intel Xeon).", "rev-vdW-DF2 force constants of an adsorbate by finite differences in our DFT code, 3 runs (200 atoms): 621 to 1,686 s each on 16 vCPUs (AMD EPYC, Intel Xeon).", "rev-vdW-DF2 relaxation with a molecule's height held in our DFT code, with the learned potential PET-MAD choosing the steps, 2 runs (200 atoms): 392 to 424 s each on 16 vCPUs (Intel Xeon)."]}